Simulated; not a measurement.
{"material": "amorphous Si₃₉Ti₃₁Nb₃₀ oxide", "nominal_atomic_percent": {"Nb": 9.52, "O": 68.25, "Si": 12.38, "Ti": 9.84}, "how_its_cells_were_made": "The learned potential PET-MAD-S 1.6 cooled 6 melts of about 103 atoms (starting temperature 3700 to 4300 K) at 81 to 95 K/ps, with its pressure corrected to DFT's, to 45% of their starting temperature, and then to 300 K in a few ps. VASP, in r²SCAN+rVV10 without spin, then relaxed each glass's atoms and volume at 0 K. Springs kept the hot anions from pairing. So fast a quench leaves more disorder than a real glass has, and the composition may really crystallise or unmix.", "cell": "Number 4 of 6. One cell's values scatter about the glass's.", "atoms_in_the_cell": {"Nb": 10, "O": 71, "Si": 13, "Ti": 10}, "structure": {"method": "A learned potential's quench, last relaxed in r²SCAN+rVV10 by our DFT code.", "cubic_cell_side_angstrom": 11.392, "positions_angstrom": {"Nb": [[9.25, 9.24, 7.93], [10.35, 9.09, 4.39], [2.59, 8.29, 0.59], [9.63, 4.39, 1.57], [0.32, 6.84, 9.19], [0.66, 0.24, 7.64], [7.61, 0.13, 1.3], [11.23, 1.9, 10.47], [2.94, 8.81, 8.19], [11.21, 2.36, 4.62]], "O": [[7.06, 9.67, 1.25], [9.38, 11.3, 0.77], [6.44, 6.64, 6.31], [7.7, 1.97, 0.73], [3.57, 6.77, 0.06], [2.66, 9.47, 10.25], [1.23, 1.91, 3.46], [2.29, 11.23, 6.25], [9.58, 8.64, 6.25], [11.37, 1.77, 8.54], [7.41, 8.41, 8.13], [1.68, 7.83, 2.12], [1.46, 2.85, 10.36], [4.28, 9.19, 1.05], [10.09, 6.15, 1.41], [9.26, 2.94, 5.38], [9.87, 1.56, 3.52], [10.49, 9.03, 1.03], [5.01, 8.28, 7.98], [4.63, 5.3, 1.92], [3.98, 2.43, 6.82], [2.95, 8.67, 6.27], [5.88, 9.41, 10.33], [6.79, 3.07, 9.81], [2.28, 7.19, 8.81], [5.91, 0.31, 0.3], [1.56, 4.02, 7.85], [10.9, 3.38, 0.52], [4.13, 10.51, 8.33], [1.36, 9.78, 8.07], [2.34, 3.84, 1.68], [9.35, 2.18, 10.17], [10.17, 3.94, 7.62], [0.89, 7.55, 11.15], [5.23, 4.48, 5.77], [8.46, 4.31, 0.07], [1.49, 10.19, 0.88], [0.36, 3.97, 5.57], [7.48, 0.55, 3.12], [10.74, 7.65, 3.46], [8.33, 3.78, 2.85], [11.05, 3.83, 2.92], [6.04, 7.33, 0.72], [8.47, 9.42, 3.96], [0.6, 9.46, 5.34], [2.45, 1.11, 8.28], [4.05, 3.3, 3.6], [0.17, 6.15, 7.36], [4.67, 2.82, 1.05], [4.47, 0.63, 5.09], [6.6, 2.41, 4.84], [10.35, 10.76, 7.82], [5.72, 5.03, 8.31], [7.74, 4.48, 6.82], [7.82, 10.79, 8.4], [2.92, 10.08, 4.02], [7.89, 0.15, 5.81], [3.07, 0.62, 11.0], [4.15, 3.31, 9.51], [6.36, 9.32, 6.0], [0.64, 11.38, 10.06], [10.21, 8.14, 9.06], [3.93, 0.54, 2.46], [5.57, 5.11, 10.87], [8.23, 2.01, 7.62], [0.08, 1.09, 5.99], [0.37, 1.16, 0.93], [10.92, 10.52, 3.2], [5.88, 0.54, 7.59], [5.55, 10.18, 3.61], [11.24, 5.39, 9.94]], "Si": [[8.03, 2.88, 10.83], [3.93, 3.83, 2.08], [0.21, 4.54, 7.08], [2.16, 9.81, 5.41], [6.27, 5.11, 6.8], [5.81, 8.93, 0.53], [6.29, 8.05, 6.98], [4.2, 11.05, 3.78], [8.85, 3.34, 6.91], [4.98, 6.11, 0.56], [1.97, 10.85, 10.84], [7.49, 0.62, 7.31], [5.55, 4.11, 9.62]], "Ti": [[2.51, 2.88, 8.85], [7.09, 10.35, 4.58], [4.39, 1.05, 0.8], [8.19, 2.29, 3.89], [11.3, 7.55, 1.46], [0.86, 2.83, 1.89], [11.05, 10.77, 1.46], [4.88, 2.83, 5.13], [3.95, 0.66, 6.99], [5.92, 10.01, 8.67]]}}, "density": {"method": "The volume that VASP's r²SCAN+rVV10 gave after the learned potential's quench.", "known_error": "It was 4% from the measured density (root mean square) in 45 oxide glasses and dense films.", "g_per_cm3": 3.27}, "thermal_conductivity": {"method": "Calculated by the harmonic theory of Allen and Feldman, in r²SCAN+rVV10 without spin, by our plane-wave PAW DFT code. That relaxed the cell's atoms again at its volume, to 0.003 eV/Å, and found its force constants by perturbation theory, at 500 eV and Γ. They were interpolated to 4×4×4 wavevectors, with the long-ranged forces of the Born charges. A mode's diffusivity sums its couplings to the others by the heat flux, and we gave that sum's delta function a Gaussian's standard deviation of 1.2 meV, which is four spacings of the lower half of the modes. The modes have Bose–Einstein statistics, and the structure is frozen at every temperature. Anharmonicity, the long free paths of sound waves, any electrons' heat and a film's interfaces are left out.", "known_error": "It usually reads low, and it failed its check on films. For about 55 bulk oxide glasses at room temperature, it gave a median 0.8 of the measured value, and 0.65 to 1.1 for eight in ten. About a quarter of those were measured as diffusivities, which we multiplied by our own heat capacities. For 19 oxide and nitride films the median was 0.8 too, but that range was 0.5 to 1.6, and it predicted the changes between one laboratory's films no better than assuming none. In–Zn and In–Ga–Zn oxides read 0.45 to 0.75, and no oxide of Hf or Zr could be checked. Other temperatures are nearly unchecked, and the cold values can be much lower still, as Si₃N₄'s was at 100 K.", "at_300_k_w_per_m_k": 0.746, "along_x_y_and_z_at_300_k_w_per_m_k": [0.843, 0.704, 0.69], "by_temperature_w_per_m_k": {"100 K": 0.38, "150 K": 0.516, "200 K": 0.614, "250 K": 0.689, "300 K": 0.746, "400 K": 0.825, "500 K": 0.874, "600 K": 0.905}}, "dielectric_response": {"method": "Perturbation theory in r²SCAN+rVV10 by our DFT code, on a shifted 2×2×2 mesh, with the ions' part from the harmonic modes at Γ. One soft mode can dominate that part in a cell.", "known_error": "These weren't themselves checked against measurements. In 356 oxide cells both constants were a median 2% above those of a method in VASP, whose static constant erred by about 25% against measured oxides. That one was 1.6 to 1.8 times too high for five of nine films with much La or Zr, and only 0.4 to 0.6 of the four highest measured constants, those of Nb₂O₅, SrTa₂O₆, LaLuO₃ and a bismuth borate.", "electronic_dielectric_constant": 3.51, "static_dielectric_constant": 11.4, "mean_born_charges_e": {"Nb": 5.67, "O": -2.11, "Si": 3.77, "Ti": 4.44}}, "run_times": ["r²SCAN+rVV10 relaxation, perturbation theory with a field and Allen–Feldman sums in our DFT code (104 atoms): 547 s on 16 vCPUs (AMD EPYC)."]}